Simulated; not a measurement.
{"formula": "BaBe2(BO3)2", "space_group": "Fddd", "property": "dielectric response", "method": {"name": "r²SCAN perturbation theory, at 0 K", "program": "dft", "known_error": "In our tests against measurements, in r²SCAN, electronic permittivities of main-group and closed-shell compounds were typically 4% too high (65 crystals), and static ones under 20 were 4% off (85, mostly measured at room temperature)."}, "notes": ["The indices and the reflectance, at normal incidence, hold well below the gap and above the vibrations, and the polarisability is by Clausius and Mossotti's relation. A single permittivity is a mean over directions, and the single index and the reflectance follow from the mean electronic permittivity. The principal indices are listed lowest first, and the birefringence is their spread.", "Tensors have x along a and y in the plane of a and b, and a Born tensor is that of the atom at its site's listed position, with a row for each direction of the field. An element's sites are numbered in the structure's order.", "The listed frequencies are harmonic, at Γ and transverse, with each degenerate set given once. Stability away from Γ wasn't calculated.", "The remaining notes are on the crystal's structure and ground state.", "The gap in r²SCAN is typically 20 to 30% too narrow, by our tests."], "values": {"static_permittivity": 8.93, "electronic_permittivity": 2.83, "ionic_permittivity": 6.1, "refractive_index": 1.68, "principal_refractive_indices": [1.633, 1.703, 1.706], "birefringence": 0.073, "reflectance_below_the_gap": 0.065, "electronic_polarisability_Å3_per_formula_unit": 10.8, "static_permittivity_tensor": [[9.92, 0, 0], [0, 9.14, 0], [0, 0, 7.72]], "electronic_permittivity_tensor": [[2.67, 0, 0], [0, 2.91, 0], [0, 0, 2.9]], "born_charges_e": [{"site": "Ba", "mean": 2.7, "tensor": [[2.62, 0, 0], [0, 2.74, 0], [0, 0, 2.74]]}, {"site": "Be", "mean": 1.89, "tensor": [[1.83, -0.13, 0], [-0.04, 1.71, 0], [0, 0, 2.13]]}, {"site": "B", "mean": 2.08, "tensor": [[0.85, 0, 0.49], [0, 2.75, 0], [0.54, 0, 2.64]]}, {"site": "O1", "mean": -1.76, "tensor": [[-1.04, 0, -0.07], [0, -2.66, 0], [-0.1, 0, -1.59]]}, {"site": "O2", "mean": -1.78, "tensor": [[-1.48, -0.01, -0.3], [-0.06, -1.58, -0.3], [-0.29, -0.21, -2.27]]}], "infrared_active_frequencies_cm-1": [63, 110, 128, 163, 172, 222, 280, 346, 431, 432, 502, 542, 637, 672, 706, 706, 734, 780, 792, 825, 1025, 1275, 1310, 1331], "permittivity_that_each_adds": [1.56, 1.48, 0.83, 0.54, 0.0, 0.01, 0.16, 0.0, 0.0, 0.02, 0.02, 0.23, 0.01, 0.0, 0.01, 0.15, 0.4, 0.04, 0.0, 0.27, 0.02, 0.19, 0.01, 0.16], "other_optical_frequencies_cm-1": [60, 88, 100, 108, 132, 167, 199, 203, 230, 264, 303, 320, 339, 379, 435, 449, 453, 477, 568, 581, 615, 675, 693, 695, 713, 770, 800, 802, 829, 830, 852, 1024, 1031, 1077, 1304, 1304, 1311, 1380, 1399], "highest_polar_longitudinal_frequency_cm-1": 1459}, "structure": {"origin_choice": 2, "cell": {"a": 6.289, "b": 11.735, "c": 12.999}, "sites": [["Ba", "8a", 0.125, 0.125, 0.125], ["Be", "16g", 0.125, 0.125, 0.5326], ["B", "16f", 0.125, 0.4102, 0.125], ["O", "16f", 0.125, 0.5273, 0.125], ["O", "32h", 0.0819, 0.3521, 0.0361]], "relaxed_in": "r²SCAN", "starting_structure": "a measured one from the Crystallography Open Database"}, "ground_state": {"method": "r²SCAN", "program": "dft", "energy_above_hull_meV_per_atom": 0, "magnetic_order": "none"}, "notes_on_the_results": {"notes": ["Of the 6.10 that the ions add to the mean permittivity, 1.56 comes from the vibration at 63 cm⁻¹ (kinetic energy 60% O and 29% Ba), 1.48 from that at 110 cm⁻¹ (50% Ba and 37% O) and 0.83 from that at 128 cm⁻¹ (49% Ba and 36% O). The polar vibrations' mean frequency, weighted by what each adds and taken over inverse squares, is 101 cm⁻¹.", "The lowest optical vibration's kinetic energy is 71% Ba and 26% O, and the highest one's 64% B and 35% O.", "The structure's symmetry forbids piezoelectricity."]}, "run_times": {"this_property": ["r²SCAN DFPT Γ-point phonons, permittivity and Born charges with their ground state (22 atoms, 45 k-points, further k-points of its own for the field's response): 23 s on 16 vCPUs (AMD EPYC)."]}}